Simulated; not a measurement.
{"formula": "KVCl4", "space_group": "I4_1/amd", "property": "electric field gradients and quadrupole couplings", "method": {"name": "r²SCAN+U+rVV10 (U = 1 eV on V)", "program": "dft", "known_error": "In our tests on 74 crystals, none a known magnet or with a U, 83 quadrupole couplings lay typically 10% from the measured ones, but small ones can be far off, and in four salts with nearly degenerate d orbitals Fe's Mössbauer splittings were mostly 1.6 to 3 times too large."}, "notes": ["The gradients are for atoms at rest. Vzz is the tensor's principal value of largest size. A coupling is the size of eQVzz/h, for the isotope's tabulated quadrupole moment Q (Stone, IAEA, INDC(NDS)-0833, 2021).", "The gradients are those of the magnetic state, whose order, uneven filling of the orbitals or slight distortion can give a site a gradient or an asymmetry that the structure's symmetry forbids. Where it makes a site's atoms differ, the largest is given. An NQR line leaves out the hyperfine field of that order, which would split it.", "The remaining notes are on the crystal's structure and ground state.", "In our tests on five chlorides and bromides, the gap in r²SCAN with a U was up to 1.5 eV too narrow.", "r²SCAN+U+rVV10 can choose the wrong magnetic order, or give one to a crystal that really has none."], "caution": "The crystal's structure or ground state is in some doubt; see the notes after the results.", "structure": {"origin_choice": 2, "cell": {"a": 9.652, "c": 8.15}, "sites": [["K", "4a", 0, 0.75, 0.125], ["V", "4b", 0, 0.25, 0.375], ["Cl", "16h", 0, 0.0664, 0.208]], "relaxed_in": "r²SCAN+U+rVV10 (U = 1 eV on V)", "starting_structure": "a calculated one from the Alexandria database"}, "values": {"sites": {"K": {"Vzz_1e21_V_per_m2": -0.24, "asymmetry": 0.0, "isotope": "39K", "quadrupole_coupling_size_MHz": 0.348, "highest_NQR_line_MHz": 0.174}, "V": {"Vzz_1e21_V_per_m2": -1.37, "asymmetry": 0.0, "isotope": "51V", "quadrupole_coupling_size_MHz": 1.72, "highest_NQR_line_MHz": 0.368}, "Cl": {"Vzz_1e21_V_per_m2": 9.02, "asymmetry": 0.14, "Vzz_axis": "towards a neighbouring V", "isotope": "35Cl", "quadrupole_coupling_size_MHz": 17.8, "highest_NQR_line_MHz": 8.93}}}, "ground_state": {"method": "r²SCAN+U+rVV10", "program": "dft", "energy_above_hull_meV_per_atom": 95, "magnetic_order": "ferromagnetic", "kind_of_order_is_decided_in_this_method": false}, "notes_on_the_results": {"notes": ["Among the atoms of Cl, Vzz lies along 4 different directions.", "By Löwdin's projections, Cl's p orbital along the axis of Vzz holds 1.72 electrons, and the two across it 1.91 each on average. These counts move charge from anions to cations, so they compare only between sites with like neighbours, and to about 0.03 electron. In our tests an imbalance of under 0.2 electron followed the gradient poorly.", "The remaining notes are on the crystal's structure and ground state.", "The magnetic order is undecided, since the lowest states are too close to rank with confidence.", "The gap depends on the order: in r²SCAN+U+rVV10 and on the same k-points, another state, with opposed spins and no net moment, has a gap that is 0.23 eV wider.", "The electrons with a U may settle in several states, and this is the lowest that a search found in this cell."]}, "run_times": {"this_property": ["r²SCAN+U+rVV10 single point with electric field gradients (12 atoms, 5×5×5 k-mesh, spin-polarised): 20 s on 16 vCPUs (Intel Xeon).", "r²SCAN+U+rVV10 single point (12 atoms, 5×5×5 k-mesh, spin-polarised): 24 s on 16 vCPUs (Intel Xeon).", "Together these used 12 vCPU-minutes."]}}